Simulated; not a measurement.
{"formula": "SrCaAu4", "space_group": "P6/mmm", "property": "surface energy and work function", "of": {"face": "(1 0 -1 2)", "termination": "Au, with Au at 0.26 Å and SrCa at 0.59 Å beneath it as cut"}, "method": {"name": "r²SCAN on a slab", "program": "dft", "known_error": "In our r²SCAN tests, work functions were 0.2 eV too low on average and up to 0.7 (37 faces of 16 crystals), and five elements' mean surface energies within 21% of measurement; compounds' are untested."}, "notes": ["The surface stress is rough: in our test on one face of a metal, it went from 0.8 to 1.9 N/m with the mesh and the thickness.", "The cut breaks 11.5 Ca–Au (3.21 Å), 11.5 Sr–Au (3.41 Å), 7.7 Au–Au (2.73 to 3.37 Å) and 3.8 Sr–Ca (3.73 Å) bonds per nm², for the two new faces together.", "The slab is bare and stoichiometric. A learned potential (PET-OMat) chose its cut and starting positions, from which r²SCAN relaxed it. A reconstruction may have been missed, and no other thickness was tried.", "The values leave out spin–orbit coupling."], "caution": "The crystal's structure or ground state is in some doubt; see the notes after the results.", "values": {"surface_energy_J_per_m2": 0.65, "work_function_eV": 3.35, "tensile_surface_stress_averaged_over_directions_N_per_m": 0.5, "outer_atoms_move_out_from_slab_middle_A": {"Au": -0.26}}, "structure": {"cell": {"a": 4.724, "c": 7.453}, "sites": [["Sr", "1a", 0, 0, 0], ["Ca", "1b", 0, 0, 0.5], ["Au", "4h", "1/3", "2/3", 0.2738]], "relaxed_in": "r²SCAN", "starting_structure": "a guess, made by putting other elements into another crystal's structure, and relaxing or resizing it with learned potentials", "slab": {"atoms": 30, "thickness_A": 13.8, "surface_cell": {"a": 4.72, "b": 11.07, "gamma": 90.0}}}, "ground_state": {"method": "r²SCAN", "program": "dft", "energy_above_hull_meV_per_atom": 5, "magnetic_order": "none"}, "notes_on_the_results": {"notes": ["The remaining notes are on the crystal's structure and ground state.", "Learned potentials relaxed some other structures of this formula and put them higher, and DFT didn't calculate them, so one may still be lower."]}, "run_times": {"this_property": ["The learned potential PET-OMat, first guess at the structure, which DFT may not use (6 atoms): 6 s on 4 vCPUs (Intel Xeon).", "The learned potential PET-OMat, screening and relaxations of candidate slabs, 3 runs (at most 112 atoms): from 23 s (1 face) to 3.0 min (13 faces) on 16 vCPUs, summing to 4.4 min.", "r²SCAN relaxation in a fixed cell, 4 runs (cell with vacuum): from 17 s (12 atoms, 64 k-points, 4 steps) to 84 s (30 atoms, 32 k-points, 4 steps) on 16 vCPUs, summing to 2.4 min.", "r²SCAN single point, 4 runs: from 13 s (12 atoms, 756 k-points) to 49 s (24 atoms, 96 k-points, cell with vacuum) on 16 vCPUs (AMD EPYC), summing to 2.6 min.", "r²SCAN single point, 4 runs: from 31 s (6 atoms, 1,296 k-points) to 2.0 min (6 atoms, 1,536 k-points) on 4 vCPUs (Intel Xeon), summing to 5.5 min.", "Together these used 2.9 vCPU-hours.", "These runs were for 4 cuts of its faces together."]}}